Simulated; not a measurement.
{"formula": "BaCu2SnSeS3", "space_group": "P1", "property": "electric field gradients and quadrupole couplings", "method": {"name": "r²SCAN+rVV10", "program": "dft", "known_error": "In our tests on 74 crystals, 83 quadrupole couplings of various elements lay typically 10% from the measured ones, and within 25% four times in five, though small ones can be far off."}, "notes": ["The gradients are for atoms at rest. Vzz is the tensor's principal value of largest size. A coupling is the size of eQVzz/h, for the isotope's tabulated quadrupole moment Q (Stone, IAEA, INDC(NDS)-0833, 2021). A site's number counts its element's sites in the structure's order.", "Spin–orbit coupling is left out, which can move the gradients at and beside Sn. In our tests it moved some heavy elements' by next to nothing, and Bi's in Bi₂Se₃ by over half.", "The remaining notes are on the crystal's structure and ground state.", "r²SCAN+rVV10 puts Cu's and Ag's filled d levels too high, so such a compound's gap is typically 0.6 to 1.1 eV too narrow, and can close."], "caution": "Some of these results are doubtful; see the notes after them.", "values": {"sites": {"Ba": {"Vzz_1e21_V_per_m2": 6.04, "asymmetry": 0.85, "isotope": "137Ba", "quadrupole_coupling_size_MHz": 34.5, "highest_NQR_line_MHz": 19.2}, "Cu1": {"Vzz_1e21_V_per_m2": 9.25, "asymmetry": 0.33, "Vzz_axis": "at 83° to its shortest bond (to S)", "isotope": "63Cu", "quadrupole_coupling_size_MHz": 49.2, "highest_NQR_line_MHz": 25.1}, "Cu2": {"Vzz_1e21_V_per_m2": 9.16, "asymmetry": 0.5, "Vzz_axis": "at 84° to its shortest bond (to S)", "isotope": "63Cu", "quadrupole_coupling_size_MHz": 48.7, "highest_NQR_line_MHz": 25.4}, "Sn": {"Vzz_1e21_V_per_m2": 3.52, "asymmetry": 0.41}, "Se": {"Vzz_1e21_V_per_m2": 28.5, "asymmetry": 0.55}, "S1": {"Vzz_1e21_V_per_m2": 11.5, "asymmetry": 0.61, "isotope": "33S", "quadrupole_coupling_size_MHz": 19.3, "highest_NQR_line_MHz": 10.2}, "S2": {"Vzz_1e21_V_per_m2": 12.2, "asymmetry": 0.54, "isotope": "33S", "quadrupole_coupling_size_MHz": 20.4, "highest_NQR_line_MHz": 10.7}, "S3": {"Vzz_1e21_V_per_m2": 10.9, "asymmetry": 0.73, "isotope": "33S", "quadrupole_coupling_size_MHz": 18.4, "highest_NQR_line_MHz": 9.97}}}, "structure": {"cell": {"a": 6.273, "b": 6.442, "c": 6.338, "alpha": 60.68, "beta": 60.45, "gamma": 79.04}, "sites": [["Ba", "1a", 0, 0, 0], ["Cu", "1a", 0.1981, 0.6132, 0.6552], ["Cu", "1a", 0.7738, 0.3732, 0.4918], ["Sn", "1a", 0.4936, 0.4932, 0.0094], ["Se", "1a", 0.4927, 0.8483, 0.5853], ["S", "1a", 0.1379, 0.4909, 0.4174], ["S", "1a", 0.5048, 0.1598, 0.9288], ["S", "1a", 0.8502, 0.4955, 0.0648]], "relaxed_in": "r²SCAN+rVV10", "starting_structure": "a calculated one from the Open Quantum Materials Database"}, "ground_state": {"method": "r²SCAN+rVV10", "program": "dft", "energy_above_hull_meV_per_atom": 34, "magnetic_order": "none"}, "notes_on_the_results": {"notes": ["By Löwdin's projections, Cu1's d orbitals hold 9.80 electrons, and dxy + dx²−y² − (dxz + dyz)/2 − dz² is −0.05, with z along the axis of Vzz; Cu2's d orbitals hold 9.79 electrons, and dxy + dx²−y² − (dxz + dyz)/2 − dz² is −0.05, with z along the axis of Vzz. These counts move charge from anions to cations, so they compare only between sites with like neighbours, and to about 0.03 electron. A positive imbalance makes Vzz more positive, but uneven p orbitals, which aren't counted, often outweigh it.", "Where the asymmetry is near 1, Vzz's sign and axis say little.", "The remaining notes are on the crystal's structure and ground state.", "The crystal's relaxation moved far from the starting structure."]}, "run_times": {"this_property": ["r²SCAN+rVV10 single point with electric field gradients (8 atoms, 6×6×6 k-mesh): 21 s on 16 vCPUs (AMD EPYC).", "r²SCAN+rVV10 single point (8 atoms, 6×6×6 k-mesh): 24 s on 16 vCPUs (AMD EPYC).", "Together these used 12 vCPU-minutes."]}}